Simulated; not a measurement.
{"formula": "Sc4HfN4", "space_group": "I4/m", "property": "electric field gradients and quadrupole couplings", "method": {"name": "r²SCAN", "program": "dft", "known_error": "In our tests on 74 crystals, 83 quadrupole couplings of various elements lay typically 10% from the measured ones, and within 25% four times in five, though small ones can be far off."}, "notes": ["The gradients are for atoms at rest. Vzz is the tensor's principal value of largest size. A coupling is the size of eQVzz/h, for the isotope's tabulated quadrupole moment Q (Stone, IAEA, INDC(NDS)-0833, 2021).", "Spin–orbit coupling is left out, which can move the gradients at and beside Hf. In our tests it moved some heavy elements' by next to nothing, and Bi's in Bi₂Se₃ by over half."], "caution": "Some of these results are doubtful; see the notes after them.", "values": {"sites": {"Sc": {"Vzz_1e21_V_per_m2": 1.13, "asymmetry": 0.76, "Vzz_axis": "at right angles to c (towards a neighbouring N)", "isotope": "45Sc", "quadrupole_coupling_size_MHz": 5.99, "highest_NQR_line_MHz": 1.2}, "Hf": {"Vzz_1e21_V_per_m2": 48.8, "asymmetry": 0.0, "isotope": "177Hf", "quadrupole_coupling_size_MHz": 3975, "highest_NQR_line_MHz": 852}, "N": {"Vzz_1e21_V_per_m2": -0.83, "asymmetry": 0.13, "isotope": "14N", "quadrupole_coupling_size_MHz": 0.41, "highest_NQR_line_MHz": 0.321}}}, "structure": {"cell": {"a": 7.157, "c": 4.5}, "sites": [["Sc", "8h", 0.1875, 0.3914, 0], ["Hf", "2a", 0, 0, 0], ["N", "8h", 0.0972, 0.7061, 0]], "relaxed_in": "r²SCAN", "starting_structure": "a calculated one from the Alexandria database"}, "ground_state": {"method": "r²SCAN", "program": "dft", "energy_above_hull_meV_per_atom": 58, "magnetic_order": "none"}, "notes_on_the_results": {"notes": ["At Hf and N, a coarser mesh of k-points may change the gradient by up to a quarter, or by 0.04 × 10²¹ V/m² where it is small."]}, "run_times": {"this_property": ["r²SCAN single point with electric field gradients, 2 runs (9 atoms): 10 s (2,048 k-points) and 17 s (4,000 k-points) on 16 vCPUs (AMD EPYC)."]}}